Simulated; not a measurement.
{"material": "amorphous SiO₂/largely crystalline HfO₂ with an oxide layer of 75% Gd and 25% B", "family": "dipole layers between amorphous silica and largely crystalline hafnia", "design": {"dopant": "B", "codopant": "Gd", "share": 75}, "added_cations_1e14_per_cm2": {"B": 1.81, "Gd": 5.44}, "method": "Learned potentials made this structure. NEP89 quenched the two films, and PET-MAD relaxed them, and then, with every mass set to 25 u, melted the middle of the stack at 5000 K, held it at 3200 K for 4.5 ps, cooled it to 1400 K in 9 ps and then to 100 K, and relaxed it. r²SCAN in VASP at 420 eV (PAW, Γ point, dipole correction) then relaxed it for up to 12 steps, towards 0.12 eV/Å. Atoms tagged 0 stayed where the potentials put them, and those tagged 2 moved as one body. A threshold shift is the vacuum step of a blank, which is the same stack with a layer of HfO₂, less this stack's. The learned potential is poor for open 4f shells, so it melted Y in place of Gd, and only the DFT relaxation tells the two apart. There Gd is trivalent, with its 4f electrons held in the core, so their levels are left out of the gap. Our DFT code has no PAW file of Eu, Gd or Yb with 4f in the core, so VASP calculated these cells. The undoped ones are our DFT code's.", "check_against_measurements": "This method missed its check: for six elements, differences between mean shifts were 0.32 V off, where 0.25 was allowed and predicting no change gives 0.44. That supports a large change's direction, and not its size. The other quantities are unchecked. No measured shift was compared for B. Measured with Gd alone, in other stacks: about −0.35 V from a cap of unknown dose, though +0.11 V without the gate's silicon overlayer (Caraveo-Frescas et al., Applied Physics Letters, 2012).", "limits": "There is no silicon channel, gate metal or fixed charge, and the layer was put at the interface by hand. The potentials have no explicit long-range electrostatics. PET-MAD's energies favour large dipoles more than r²SCAN's do, so it probably exaggerates differences between layers. The slab's free faces can set its gap. The melt's height is fixed by an assumed volume for each oxide, which the added thickness mostly repeats.", "note": "This is one small glass. Its step scatters from glass to glass by 0.6 to 1.2 V, depending on the layer, so only the mean of many is a prediction. A state's shares are of its weight inside VASP's PAW spheres, and another division would give other shares.", "zero_of_the_shifts": "The blank only adds HfO₂ to HfO₂, which should shift nothing, yet its vacuum step lies 0.26 ± 0.05 V from that of the stack with no layer, for an unknown cause. So the zero of these shifts is unsure by about that much, and those from the blank were mostly more negative than the measured ones.", "threshold_shift_of_all_cells_V": {"mean": -0.361, "standard_error": 0.087, "cells": 128, "mean_from_the_stack_with_no_layer": -0.096}, "r2SCAN": {"vacuum_step_hafnia_less_silica_eV": -1.981, "slab_gap_eV": 4.004, "highest_filled_state_shares": {"Si": 0.01, "O": 0.97, "Hf": 0.0, "Gd": 0.02, "B": 0.0}, "lowest_empty_state_shares": {"Si": 0.0, "O": 0.15, "Hf": 0.85, "Gd": 0.0, "B": 0.0}, "threshold_shift_V": 0.006, "largest_force_left_eV_per_angstrom": 0.276, "dopants": {"B": {"effective_coordination_number": 3.33, "oxygen_bond_angstrom": 1.424, "share_of_its_oxygens_on_Si": 0.43, "share_of_its_oxygens_on_Hf": 0.14}, "Gd": {"effective_coordination_number": 5.14, "oxygen_bond_angstrom": 2.277, "share_of_its_oxygens_on_Si": 0.54, "share_of_its_oxygens_on_Hf": 0.42}}, "Si_O_Si_bridges": 41, "oxygens_on_one_Si": 14, "O_O_bonds": 0}, "structure_from_the_learned_potentials": {"cell_angstrom": [10.5, 10.5, 29.0], "elements": "Si Si O O O Si O Si Si O O Si O O Si O O O O O O Si O O Si Si Si Si O O O Si O O O O Si O Si O O O O O Si O O O Si O O Si O Si O O Si O O O Si O Si O O O O O Si O Si O O O O Hf O Hf O Hf O O Hf O Hf Hf O O Hf O O O Hf O Hf O Hf O O O Hf O Hf O Hf Hf O Hf O O O O O O O O O O O O Hf O O O O Hf Hf O O Hf O O O Hf Hf Hf O Hf O O Hf O O O Gd Gd B Gd O Gd Gd O O O Gd O O O B O O O O O", "tags": "01101100010001111011011010111101100111011111110010010011101000001100010021211111222212222112121221111122111221211121212122121212122221222111221111111111111111111111", "positions_angstrom": [[5.265, 9.789, 6.152], [7.609, 5.727, 9.226], [8.908, 9.384, 16.462], [4.364, 3.748, 6.557], [8.742, 5.347, 10.319], [1.935, 6.199, 12.102], [2.082, 4.79, 7.208], [4.171, 7.804, 8.166], [0.012, 1.104, 6.879], [2.865, 7.588, 11.85], [4.382, 6.175, 7.885], [0.307, 8.926, 5.888], [2.952, 1.602, 7.362], [0.339, 1.579, 12.967], [8.91, 9.213, 10.985], [8.915, 6.4, 15.131], [7.224, 6.037, 12.996], [5.263, 8.869, 7.53], [10.221, 3.498, 11.318], [7.933, 10.436, 10.713], [6.665, 4.502, 8.678], [4.21, 8.321, 11.285], [1.805, 2.932, 9.103], [0.81, 10.486, 5.991], [0.633, 0.008, 12.846], [8.231, 9.89, 6.125], [3.45, 0.552, 16.381], [6.925, 7.089, 11.79], [2.763, 4.791, 12.097], [5.462, 7.746, 12.075], [0.596, 0.721, 8.377], [7.469, 6.555, 14.541], [10.395, 3.999, 13.962], [3.448, 6.298, 5.516], [4.139, 8.991, 5.226], [8.118, 8.163, 11.945], [3.241, 0.608, 11.38], [6.745, 2.748, 10.695], [2.056, 1.378, 8.695], [4.459, 9.99, 11.504], [9.367, 8.361, 9.676], [2.192, 10.44, 12.378], [6.699, 6.644, 10.231], [4.892, 3.889, 13.185], [10.244, 4.784, 10.329], [3.766, 2.086, 11.745], [1.498, 8.148, 5.097], [10.365, 4.466, 8.684], [9.979, 2.963, 12.849], [6.758, 9.815, 5.466], [2.825, 8.132, 7.307], [5.849, 3.447, 9.604], [8.307, 6.558, 7.977], [2.994, 7.885, 5.7], [4.118, 8.099, 9.712], [2.754, 0.527, 9.849], [4.024, 3.77, 11.867], [8.932, 0.849, 6.516], [10.244, 9.709, 11.777], [9.318, 9.075, 5.198], [3.603, 5.219, 6.777], [0.397, 2.699, 6.769], [4.455, 2.186, 7.164], [5.073, 0.924, 6.327], [4.608, 4.171, 10.4], [0.788, 5.915, 10.946], [5.297, 2.321, 8.563], [10.45, 8.149, 7.306], [1.056, 3.74, 7.877], [6.254, 5.985, 15.54], [9.045, 8.014, 8.136], [8.076, 9.159, 7.558], [2.044, 5.667, 23.844], [9.143, 1.94, 20.059], [9.04, 5.667, 23.84], [8.966, 8.799, 18.348], [10.432, 7.454, 18.852], [3.737, 5.334, 19.788], [1.952, 4.43, 20.302], [7.254, 0.716, 19.783], [9.033, 2.857, 23.9], [2.039, 0.416, 23.85], [0.291, 1.708, 23.478], [0.295, 0.455, 21.894], [9.028, 3.225, 18.553], [9.046, 9.546, 22.38], [9.045, 0.418, 23.851], [0.29, 3.181, 22.091], [3.792, 6.957, 23.476], [5.355, 3.196, 16.222], [5.562, 4.367, 20.269], [5.541, 8.107, 23.903], [7.104, 5.662, 19.756], [5.537, 0.416, 23.836], [1.807, 8.41, 18.13], [7.3, 0.449, 21.894], [2.043, 4.294, 22.372], [9.06, 4.761, 20.13], [0.298, 9.918, 18.212], [2.33, 1.757, 16.188], [5.646, 2.981, 18.077], [2.334, 6.689, 19.195], [9.037, 4.292, 22.374], [7.278, 5.703, 21.894], [0.475, 5.729, 19.696], [3.769, 0.423, 19.683], [4.272, 7.111, 14.959], [5.535, 4.296, 22.376], [2.044, 2.859, 23.9], [5.241, 6.678, 19.468], [2.042, 8.109, 23.902], [8.836, 1.477, 15.3], [1.933, 9.836, 20.262], [5.622, 9.731, 20.29], [7.296, 8.427, 22.091], [7.48, 1.937, 18.106], [5.537, 5.664, 23.854], [8.984, 9.85, 20.142], [3.78, 0.447, 21.888], [2.254, 4.464, 16.054], [5.543, 9.538, 22.373], [5.534, 2.857, 23.9], [7.599, 7.396, 18.913], [3.793, 8.423, 22.083], [7.074, 9.886, 18.21], [3.787, 1.707, 23.47], [1.938, 3.216, 17.548], [3.789, 3.171, 22.075], [5.463, 1.701, 19.815], [7.291, 6.956, 23.478], [0.295, 8.427, 22.081], [0.296, 5.704, 21.889], [7.284, 3.177, 22.081], [0.429, 0.757, 19.737], [0.295, 6.96, 23.472], [2.043, 9.545, 22.374], [3.796, 5.7, 21.892], [5.64, 8.432, 18.641], [3.743, 3.941, 18.338], [4.328, 1.03, 17.704], [7.287, 1.71, 23.472], [9.047, 8.107, 23.903], [7.27, 4.412, 18.225], [0.239, 4.54, 18.062], [4.382, 4.709, 15.09], [6.592, 1.051, 11.83], [5.562, 7.346, 15.483], [6.805, 9.986, 15.785], [0.692, 9.809, 14.294], [2.546, 8.436, 14.767], [0.048, 0.403, 16.123], [1.464, 6.593, 13.606], [1.501, 7.437, 16.424], [0.05, 2.038, 17.816], [0.427, 5.616, 15.281], [6.683, 8.046, 14.626], [4.41, 10.433, 15.259], [5.603, 8.139, 16.695], [8.126, 1.557, 14.17], [8.421, 2.36, 13.053], [7.034, 0.732, 13.967], [2.338, 9.83, 16.613], [2.175, 1.726, 19.321], [3.729, 9.087, 18.656]]}, "structure_after_r2SCAN": {"cell_angstrom": [10.5, 10.5, 29.0], "elements": "Si Si O O O Si O Si Si O O Si O O Si O O O O O O Si O O Si Si Si Si O O O Si O O O O Si O Si O O O O O Si O O O Si O O Si O Si O O Si O O O Si O Si O O O O O Si O Si O O O O Hf O Hf O Hf O O Hf O Hf Hf O O Hf O O O Hf O Hf O Hf O O O Hf O Hf O Hf Hf O Hf O O O O O O O O O O O O Hf O O O O Hf Hf O O Hf O O O Hf Hf Hf O Hf O O Hf O O O Gd Gd B Gd O Gd Gd O O O Gd O O O B O O O O O", "tags": "01101100010001111011011010111101100111011111110010010011101000001100010021211111222212222112121221111122111221211121212122121212122221222111221111111111111111111111", "positions_angstrom": [[5.265, 9.789, 6.152], [7.615, 5.719, 9.216], [8.497, 9.123, 16.338], [4.364, 3.748, 6.557], [8.736, 5.319, 10.322], [1.908, 5.966, 12.149], [2.082, 4.79, 7.208], [4.171, 7.804, 8.166], [0.012, 1.104, 6.879], [2.814, 7.359, 11.868], [4.382, 6.175, 7.885], [0.307, 8.926, 5.888], [2.952, 1.602, 7.362], [0.242, 1.499, 13.007], [8.698, 9.13, 10.996], [8.572, 6.123, 15.32], [7.126, 5.838, 12.976], [5.263, 8.869, 7.53], [10.05, 3.259, 11.182], [7.562, 10.222, 10.787], [6.665, 4.502, 8.678], [4.141, 8.154, 11.311], [1.803, 2.927, 9.117], [0.81, 10.486, 5.991], [0.48, -0.07, 12.766], [8.231, 9.89, 6.125], [3.059, 0.214, 16.282], [6.878, 6.954, 11.811], [2.826, 4.595, 12.295], [5.408, 7.596, 12.087], [0.596, 0.721, 8.377], [7.192, 6.244, 14.57], [10.115, 3.956, 13.742], [3.448, 6.298, 5.516], [4.139, 8.991, 5.226], [8.102, 7.988, 12.005], [3.154, 0.44, 11.32], [6.784, 2.711, 10.679], [2.056, 1.378, 8.695], [4.315, 9.809, 11.576], [9.27, 8.341, 9.694], [1.999, 10.343, 12.223], [6.681, 6.597, 10.227], [4.978, 3.492, 13.133], [10.186, 4.635, 10.32], [3.722, 1.91, 11.676], [1.498, 8.148, 5.097], [10.365, 4.466, 8.684], [9.794, 2.799, 12.734], [6.758, 9.815, 5.466], [2.825, 8.132, 7.307], [5.882, 3.419, 9.6], [8.307, 6.558, 7.977], [2.994, 7.885, 5.7], [4.067, 8.027, 9.726], [2.787, 0.442, 9.761], [4.045, 3.57, 11.847], [8.932, 0.849, 6.516], [10.0, 9.781, 11.701], [9.318, 9.075, 5.198], [3.603, 5.219, 6.777], [0.397, 2.699, 6.769], [4.455, 2.186, 7.164], [5.073, 0.924, 6.327], [4.597, 4.085, 10.413], [0.828, 5.624, 10.977], [5.297, 2.321, 8.563], [10.45, 8.149, 7.306], [1.056, 3.74, 7.877], [5.927, 5.612, 15.463], [9.045, 8.014, 8.136], [8.076, 9.159, 7.558], [1.607, 5.225, 23.677], [8.69, 1.496, 19.897], [8.602, 5.225, 23.674], [8.554, 8.374, 18.186], [10.015, 7.044, 18.735], [3.308, 4.907, 19.645], [1.51, 3.993, 20.132], [6.85, 0.269, 19.64], [8.596, 2.416, 23.733], [1.601, -0.026, 23.683], [-0.147, 1.266, 23.311], [-0.143, 0.013, 21.727], [8.596, 2.772, 18.376], [8.609, 9.104, 22.214], [8.607, -0.024, 23.685], [-0.147, 2.739, 21.925], [3.354, 6.515, 23.309], [4.927, 2.756, 16.12], [5.137, 3.935, 20.131], [5.104, 7.665, 23.736], [6.682, 5.214, 19.59], [5.1, -0.026, 23.67], [1.418, 8.04, 18.084], [6.862, 0.008, 21.727], [1.605, 3.852, 22.206], [8.632, 4.298, 19.967], [-0.139, 9.498, 18.102], [1.968, 1.428, 16.109], [5.236, 2.543, 17.968], [1.896, 6.238, 19.046], [8.6, 3.85, 22.207], [6.84, 5.261, 21.727], [0.036, 5.299, 19.531], [3.383, -0.014, 19.556], [3.975, 6.715, 14.755], [5.097, 3.855, 22.21], [1.607, 2.417, 23.734], [4.825, 6.191, 19.249], [1.604, 7.667, 23.735], [8.756, 1.543, 15.34], [1.493, 9.386, 20.113], [5.22, 9.282, 20.156], [6.859, 7.985, 21.924], [7.051, 1.474, 17.951], [5.1, 5.223, 23.688], [8.546, 9.393, 19.992], [3.342, 0.006, 21.722], [1.902, 4.107, 16.019], [5.105, 9.096, 22.206], [5.097, 2.415, 23.734], [7.188, 6.957, 18.78], [3.355, 7.981, 21.916], [6.662, 9.43, 18.09], [3.349, 1.266, 23.303], [1.539, 2.86, 17.473], [3.351, 2.729, 21.908], [5.063, 1.255, 19.7], [6.854, 6.514, 23.311], [-0.143, 7.985, 21.914], [-0.141, 5.262, 21.722], [6.847, 2.735, 21.915], [0.021, 0.344, 19.595], [-0.143, 6.519, 23.305], [1.606, 9.103, 22.208], [3.359, 5.258, 21.725], [5.238, 7.978, 18.529], [3.35, 3.492, 18.243], [4.01, 0.582, 17.578], [6.85, 1.268, 23.305], [8.609, 7.665, 23.737], [6.841, 3.955, 18.087], [-0.199, 4.137, 17.897], [4.051, 4.325, 14.932], [6.405, 1.07, 11.924], [5.208, 6.962, 15.381], [6.344, 9.683, 15.745], [0.508, 9.61, 14.153], [2.313, 8.166, 14.699], [-0.277, 0.055, 16.019], [1.308, 6.355, 13.595], [1.203, 7.139, 16.351], [-0.289, 1.619, 17.809], [0.136, 5.362, 15.262], [6.375, 7.717, 14.636], [3.944, 10.066, 15.099], [5.11, 7.739, 16.599], [8.001, 1.451, 14.241], [8.276, 2.128, 13.013], [6.909, 0.608, 14.112], [1.969, 9.516, 16.617], [1.813, 1.261, 19.208], [3.336, 8.64, 18.598]]}, "run_times": ["melt and quench of 2 cells with the learned potential PET-MAD, 64 runs (164 atoms): 2,567 to 9,556 s each on 4 vCPUs (AMD EPYC, Intel Xeon).", "r²SCAN relaxation in VASP, 128 runs (164 atoms): 756 to 5,720 s each on 16 vCPUs (AMD EPYC, Intel Xeon).", "HSE06 single point in VASP, 4 runs (164 atoms): 1,456 to 2,248 s each on 16 vCPUs (AMD EPYC, Intel Xeon)."]}